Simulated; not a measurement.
{"formula": "Fe2As2O7·2H2O", "space_group": "P2_1/c", "property": "electric field gradients and quadrupole couplings", "method": {"name": "r²SCAN+U (U = 2.5 eV on Fe)", "program": "dft", "known_error": "In our tests on 74 crystals, none a known magnet or with a U, 83 quadrupole couplings lay typically 10% from the measured ones, but small ones can be far off, and in four salts with nearly degenerate d orbitals Fe's Mössbauer splittings were mostly 1.6 to 3 times too large."}, "notes": ["The gradients are for atoms at rest. Vzz is the tensor's principal value of largest size. A coupling is the size of eQVzz/h, for the isotope's tabulated quadrupole moment Q (Stone, IAEA, INDC(NDS)-0833, 2021). A site's number counts its element's sites in the structure's order.", "The gradients are those of the magnetic state, whose order, uneven filling of the orbitals or slight distortion can give a site a gradient or an asymmetry that the structure's symmetry forbids. Where it makes a site's atoms differ, the largest is given. An NQR line leaves out the hyperfine field of that order, which would split it.", "Our tests had no ²H. Where water or a CH₃, NH₃ or NH₄ group turns, a measured coupling is an average, and can be far smaller.", "The remaining notes are on the crystal's structure and ground state.", "In our tests on oxides, the gap in r²SCAN with a U missed measured ones by 0.5 eV on average, and was about as often too wide as too narrow.", "r²SCAN+U can choose the wrong magnetic order, or give one to a crystal that really has none."], "caution": "Some of these results are doubtful; see the notes after them.", "structure": {"cell": {"a": 6.665, "b": 14.438, "c": 9.544, "beta": 127.51}, "sites": [["Fe", "4e", 0.1777, 0.1135, 0.416], ["Fe", "4e", 0.3029, 0.7462, 0.8508], ["H", "4e", 0.0339, 0.5519, 0.703], ["H", "4e", 0.1374, 0.0278, 0.7415], ["H", "4e", 0.3775, 0.6046, 0.5396], ["H", "4e", 0.444, 0.1769, 0.8185], ["As", "4e", 0.1331, 0.185, 0.0672], ["As", "4e", 0.3847, 0.5814, 0.1473], ["O", "4e", 0.0276, 0.4996, 0.2654], ["O", "4e", 0.0419, 0.2003, 0.1957], ["O", "4e", 0.0996, 0.6564, 0.6411], ["O", "4e", 0.1872, 0.6499, 0.1538], ["O", "4e", 0.3007, 0.0292, 0.6253], ["O", "4e", 0.318, 0.0834, 0.1425], ["O", "4e", 0.3301, 0.2288, 0.6019], ["O", "4e", 0.4464, 0.6254, 0.0143], ["O", "4e", 0.4875, 0.6558, 0.5623]], "relaxed_in": "r²SCAN+U (U = 2.5 eV on Fe)", "starting_structure": "a measured one from the Crystallography Open Database"}, "values": {"sites": {"Fe1": {"Vzz_1e21_V_per_m2": 17.3, "asymmetry": 0.15}, "Fe2": {"Vzz_1e21_V_per_m2": 18.0, "asymmetry": 0.14}, "H1": {"Vzz_1e21_V_per_m2": 3.34, "asymmetry": 0.12, "isotope": "2H", "quadrupole_coupling_size_MHz": 0.231, "highest_NQR_line_MHz": 0.18}, "H2": {"Vzz_1e21_V_per_m2": 3.76, "asymmetry": 0.12, "isotope": "2H", "quadrupole_coupling_size_MHz": 0.26, "highest_NQR_line_MHz": 0.203}, "H3": {"Vzz_1e21_V_per_m2": 4.14, "asymmetry": 0.1, "isotope": "2H", "quadrupole_coupling_size_MHz": 0.286, "highest_NQR_line_MHz": 0.221}, "H4": {"Vzz_1e21_V_per_m2": 3.42, "asymmetry": 0.13, "isotope": "2H", "quadrupole_coupling_size_MHz": 0.237, "highest_NQR_line_MHz": 0.185}, "As1": {"Vzz_1e21_V_per_m2": 12.2, "asymmetry": 0.28, "Vzz_axis": "towards a neighbouring O", "isotope": "75As", "quadrupole_coupling_size_MHz": 92.0, "highest_NQR_line_MHz": 46.6}, "As2": {"Vzz_1e21_V_per_m2": 11.9, "asymmetry": 0.31, "Vzz_axis": "towards a neighbouring O", "isotope": "75As", "quadrupole_coupling_size_MHz": 89.2, "highest_NQR_line_MHz": 45.3}, "O1": {"Vzz_1e21_V_per_m2": -13.8, "asymmetry": 0.72, "isotope": "17O", "quadrupole_coupling_size_MHz": 8.53, "highest_NQR_line_MHz": 2.36}, "O2": {"Vzz_1e21_V_per_m2": 13.6, "asymmetry": 0.41, "isotope": "17O", "quadrupole_coupling_size_MHz": 8.42, "highest_NQR_line_MHz": 2.45}, "O3": {"Vzz_1e21_V_per_m2": 13.9, "asymmetry": 0.24, "isotope": "17O", "quadrupole_coupling_size_MHz": 8.63, "highest_NQR_line_MHz": 2.56}, "O4": {"Vzz_1e21_V_per_m2": 13.1, "asymmetry": 0.31, "isotope": "17O", "quadrupole_coupling_size_MHz": 8.1, "highest_NQR_line_MHz": 2.39}, "O5": {"Vzz_1e21_V_per_m2": 13.7, "asymmetry": 0.28, "isotope": "17O", "quadrupole_coupling_size_MHz": 8.51, "highest_NQR_line_MHz": 2.51}, "O6": {"Vzz_1e21_V_per_m2": 13.3, "asymmetry": 0.83, "isotope": "17O", "quadrupole_coupling_size_MHz": 8.21, "highest_NQR_line_MHz": 2.23}, "O7": {"Vzz_1e21_V_per_m2": 13.1, "asymmetry": 0.17, "isotope": "17O", "quadrupole_coupling_size_MHz": 8.08, "highest_NQR_line_MHz": 2.41}, "O8": {"Vzz_1e21_V_per_m2": 13.1, "asymmetry": 0.3, "isotope": "17O", "quadrupole_coupling_size_MHz": 8.09, "highest_NQR_line_MHz": 2.38}, "O9": {"Vzz_1e21_V_per_m2": -14.5, "asymmetry": 0.73, "isotope": "17O", "quadrupole_coupling_size_MHz": 8.96, "highest_NQR_line_MHz": 2.48}}}, "ground_state": {"method": "r²SCAN+U", "program": "dft", "energy_above_hull_meV_per_atom": 13, "magnetic_order": "antiferromagnetic"}, "notes_on_the_results": {"notes": ["By Löwdin's projections, As1's p orbital along the axis of Vzz holds 0.66 electrons, and the two across it 0.66 each on average; As2's p orbital along the axis of Vzz holds 0.67 electrons, and the two across it 0.66 each on average. These counts move charge from anions to cations, so they compare only between sites with like neighbours, and to about 0.03 electron. In our tests an imbalance of under 0.2 electron followed the gradient poorly.", "Where the asymmetry is near 1, Vzz's sign and axis say little.", "The remaining notes are on the crystal's structure and ground state.", "The electrons with a U may settle in several states, and this is the lowest that a search found in this cell."]}, "run_times": {"this_property": ["r²SCAN+U single point with electric field gradients (136 atoms, 32 k-points, spin-polarised): 5.6 min on 32 vCPUs (Intel Xeon).", "r²SCAN+U single point (136 atoms, 32 k-points, spin-polarised): 6.5 min on 32 vCPUs (Intel Xeon).", "Together these used 6.5 vCPU-hours."]}}